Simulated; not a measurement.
{"formula": "MgReF6", "space_group": "R-3", "property": "magnetic ordering temperature, exchange couplings and magnons", "method": {"name": "r²SCAN fit to collinear orders' energies, with a classical Monte Carlo", "program": "The DFT code and UppASD 6.0.2", "known_error": "On insulators in our tests, it came within a quarter of the measured ordering temperature for 8 of 17, and was mostly too high."}, "notes": ["These values belong to the calculated collinear order, which may well not be the real one, and another order would have others.", "The couplings are from the energies of collinear orders, with the relaxed crystal held. 18 runs were made, in cells of up to 32 atoms. The k-meshes have 24 to 60 points.", "The Curie–Weiss temperature is much rougher than an ordering temperature, and can have the wrong sign where couplings compete.", "A coupling's neighbours are the number of such pairs that an atom of its first site has, on average.", "With the same couplings, quantum spins S would have mean-field and Curie–Weiss temperatures (S + 1)/S times as large as these classical ones.", "The values leave out spin–orbit coupling.", "The remaining notes are on the crystal's structure and ground state.", "With spin–orbit coupling a gap in r²SCAN is usually too narrow, so it needn't be nearer the real one than the gap without.", "The magnetic orders were compared without spin–orbit coupling, which is strong on Re, and can change which is lowest.", "r²SCAN can choose the wrong magnetic order, or give one to a crystal that really has none."], "caution": "The crystal's structure or ground state is in some doubt; see the notes after the results.", "structure": {"cell": {"a": 5.15, "c": 13.721}, "sites": [["Mg", "3a", 0, 0, 0], ["Re", "3b", 0, 0, 0.5], ["F", "18f", 0.0021, 0.3847, 0.2496]], "relaxed_in": "r²SCAN", "starting_structure": "a calculated one, made by putting other elements into a structure from the Materials Project or the Crystallography Open Database and relaxing it with the learned potential PET-OMat"}, "values": {"curie_temperature_K": 1.7, "mean_field_temperature_K": 2.1, "curie_weiss_temperature_K": 2.1, "model_keeps_the_order": true, "magnon_bandwidth_meV": 0.5, "spin_wave_stiffness_meV_Å2": 1.7, "exchange_stiffness_pJ_per_m": 0.02, "mean_spins_with_what_they_induce_μB": {"Re": 3.0}, "chief_couplings": [{"pair": "Re–Re", "distance_Å": 5.15, "neighbours": 6, "J_meV": 0.06}, {"pair": "Re–Re", "distance_Å": 5.46, "neighbours": 6, "J_meV": 0.03}, {"pair": "Re–Re", "distance_Å": 7.5, "neighbours": 6, "J_meV": 0.0}, {"pair": "Re–Re", "distance_Å": 8.92, "neighbours": 6, "J_meV": 0.0}, {"pair": "Re–Re", "distance_Å": 9.1, "neighbours": 6, "J_meV": 0.0}]}, "ground_state": {"method": "r²SCAN", "program": "dft", "energy_above_hull_meV_per_atom": 0, "magnetic_order": "ferromagnetic", "kind_of_order_is_decided_in_this_method": false}, "notes_on_the_results": {"notes": ["They are fitted to E = −Σ J e·e over pairs of unit vectors, so a positive J favours parallel spins. There are 6 couplings, out to 9.1 Å, which take in those of longer bonds. Of the couplings, 1 is too small to tell from none, and taken as none. The fit misses the energies by 0.00 meV per spin, where those energies span 0.37 meV per spin.", "All of one atom's couplings add up to: Re +0.55 meV.", "In the model this order is stable against every small turn, so no spiral, canting or other order lies lower.", "The magnons are from linear spin-wave theory without anisotropy. Their stiffness is the geometric mean of three principal values that run from 1.3 to 1.9 meV Å².", "The remaining notes are on the crystal's structure and ground state.", "The magnetic order is undecided, since the lowest states are too close to rank with confidence.", "The gap depends on the order: in r²SCAN and on the same k-points, another state, with opposed spins and no net moment, has a gap that is 0.08 eV wider.", "Without a U, the gap in r²SCAN of a compound with moments on an open d shell can be several times too narrow."]}, "run_times": {"this_property": ["r²SCAN single point, 2 runs (16 atoms, 49 k-points, spin-polarised): 7 s each on 4 vCPUs (Intel Xeon).", "r²SCAN single point, 16 runs (spin-polarised): from 5 s (16 atoms, 54 k-points) to 13 s (32 atoms, 30 k-points) on 16 vCPUs (Intel Xeon), summing to 2.4 min.", "UppASD, classical Heisenberg Monte Carlo temperature scan with the model's ground state and spin waves (1 spin and 15 couplings per cell, supercells of some thousands of spins): 17 s on 16 vCPUs (AMD EPYC).", "Together these used 44 vCPU-minutes."]}}